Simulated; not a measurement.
{"formula": "LaPtAg", "space_group": "Pmma", "property": "relaxed structure and formation energy", "method": {"name": "r²SCAN", "program": "our DFT code", "known_error": "On alloys and other crystals with few anions or none in our tests, it missed measured formation enthalpies by 0.05 eV per atom and volumes by 1.5% on average. Its competing phases and elements may have used any of our builds. Put on one zero, their energies agreed within 0.13 meV per atom in nine of ten, but about one magnetic run in fifty ended in another state."}, "notes": ["A learned potential took the relaxation's first steps, and DFT finished it. No distortion of lower symmetry was looked for, except any that an order of spins or orbitals brings, so the crystal may be unstable against one.", "The values with spin–orbit coupling rest on a further run, with no atom moved. All the others leave it out. In our tests on six compounds, our DFT code and VASP differed by 0.01 eV per atom on average in the coupling's effect on the formation energy.", "The hull is built from a list of measured and predicted phases of these elements, in the same method. Most of those were relaxed by a learned potential and then loosely by DFT, which in a few left the potential's cell as it was.", "In our tests the cohesive energies of 22 transition metals missed by 0.4 eV per atom on average, and a compound carries its elements' errors in proportion.", "The states at the Fermi level are averaged over about 0.1 eV.", "The formation energy is relative to double hcp La, fcc Pt and fcc Ag."], "values": {"formation_energy_eV_per_atom": -0.784, "energy_above_hull_meV_per_atom": 67, "cohesive_energy_eV_per_atom": 4.94, "band_gap_eV": 0.0, "states_at_fermi_level_per_eV_per_atom": 0.61, "unenhanced_sommerfeld_coefficient_mJ_per_K2_per_mol_of_atoms": 1.43, "density_g_per_cm3": 10.17, "volume_Å3_per_atom": 24.05, "magnetic_order": "none", "formation_energy_with_spin_orbit_eV_per_atom": -0.758, "band_gap_with_spin_orbit_eV": 0.0, "states_at_fermi_level_with_spin_orbit_per_eV_per_atom": 0.64, "dimensions_of_bonding": 3, "is_polar": false, "nearest_neighbours_Å": {"Ag–Ag": 2.67, "Pt–Ag": 2.71, "La–Pt": 3.07}, "neighbours": {"La": "6 Pt (4 at 3.07 and 2 at 3.24 Å), 6 Ag (4 at 3.41 and 2 at 3.75 Å) and 2 La at 3.77 Å", "Pt": "1 Ag at 2.71 Å, 2 Pt at 2.80 Å and 6 La (4 at 3.07 and 2 at 3.24 Å)", "Ag": "2 Ag at 2.67 Å, 1 Pt at 2.71 Å and 6 La (4 at 3.41 and 2 at 3.75 Å)"}, "lowest_mixture_of_other_formulas": [{"formula": "LaPt", "space_group": "Cmcm", "share_of_atoms": 0.667, "formation_energy_eV_per_atom": -1.273, "structure_is_from": "the Materials Project"}, {"formula": "Ag", "share_of_atoms": 0.333}], "energy_above_that_mixture_meV_per_atom": 64}, "structure": {"cell": {"a": 4.454, "b": 3.769, "c": 8.595}, "sites": [["La", "2e", 0.25, 0, 0.2088], ["Pt", "2f", 0.25, 0.5, 0.9016], ["Ag", "2f", 0.25, 0.5, 0.5859]], "relaxed_in": "r²SCAN", "before_relaxation": {"source": "a calculated one from the Alexandria database", "space_group": "Pmma", "cell": {"a": 4.488, "b": 3.78, "c": 8.646}, "sites": [["La", "2e", 0.25, 0, 0.207], ["Pt", "2f", 0.25, 0.5, 0.9034], ["Ag", "2f", 0.25, 0.5, 0.5875]]}}, "notes_on_the_results": {"notes": ["The crystal lies 67 meV per atom above another structure of this formula, one built by analogy with a form of LaPtGa, in space group Pnma. That structure has a formation energy of −0.851 eV per atom and 22.7 Å³ per atom, and is listed with 12 atoms in its primitive cell. On its own mesh of k-points, that structure's gap is zero in r²SCAN.", "No lower state came from starting with parallel or opposed spins."]}, "run_times": {"relaxation_and_ground_state": ["The learned potential PET-MAD, first guess at the structure, which DFT may not use (6 atoms): 13 s on 4 vCPUs (Intel Xeon).", "Our DFT code, r²SCAN single point, 11 runs: from 9 s (6 atoms, 64 k-points, spin-polarised) to 58 s (12 atoms, 112 k-points, spin-polarised, light settings) on 4 vCPUs (Intel Xeon), summing to 4.9 min.", "Our DFT code, r²SCAN single point, 2 runs (12 atoms, 108 k-points, spin-polarised, light settings): 17 to 20 s each on 16 vCPUs (Intel Xeon).", "Our DFT code, r²SCAN relaxation (6 atoms, 252 k-points, 6 steps): 38 s on 4 vCPUs (Intel Xeon).", "Our DFT code, r²SCAN relaxation (6 atoms, 576 k-points, 5 steps): 15 s on 16 vCPUs (Intel Xeon).", "Our DFT code, r²SCAN single point with band energies (6 atoms, 336 k-points, bands at 282 k-points): 8 s on 16 vCPUs (AMD EPYC).", "Our DFT code, r²SCAN single point with density of states (6 atoms, 120 k-points, 960-point k-mesh for the density of states): 28 s on 4 vCPUs (Intel Xeon).", "Our DFT code, r²SCAN+SOC single point with density of states (6 atoms, 120 k-points, 960-point k-mesh for the density of states): 33 s on 16 vCPUs (Intel Xeon).", "Together these used 50 vCPU-minutes."]}}